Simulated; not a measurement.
{"formula": "TbPS4", "space_group": "I4_1/acd", "property": "relaxed structure and formation energy", "method": {"name": "r²SCAN", "program": "our DFT code", "known_error": "On compounds of trivalent lanthanides with 4f in the core in our tests, it missed measured volumes by 1.5% and five formation enthalpies by 0.1 eV per atom on average. Its competing phases and elements may have used any of our builds. Put on one zero, their energies agreed within 0.13 meV per atom in nine of ten, but about one magnetic run in fifty ended in another state."}, "notes": ["A learned potential took the relaxation's first steps, and DFT finished it. No distortion of lower symmetry was looked for, except any that an order of spins or orbitals brings, so the crystal may be unstable against one.", "The hull is built from a list of measured and predicted phases of these elements, in the same method. Most of those were relaxed by a learned potential and then loosely by DFT, which in a few left the potential's cell as it was.", "A label such as Tb1 counts that element's sites, in the structure's order.", "Tb is calculated as trivalent, with its 4f electrons held in the core, so their moment and levels are left out. Its PAW file is pslibrary's, regenerated with an added f projector that was set by agreement with VASP.", "Holding 4f in the core leaves false steps in formation energy from one lanthanide to the next. The energy above the hull mostly cancels these steps. A frozen 4f shell overstates the lanthanides' contraction. In our r²SCAN tests against measured cells, insulators' volumes were typically 2% too large with Pr or Nd and 1 to 2% too small with Dy to Tm, against 0.5% too large with Y, La or Lu.", "The gap in r²SCAN is usually too narrow, but the 4f levels that are left out, above all Pr's and Tb's, can really lie inside a wide gap, and make the real one narrower still."], "structure": {"origin_choice": 2, "cell": {"a": 10.755, "c": 19.102}, "sites": [["Tb", "8a", 0, 0.25, 0.375], ["Tb", "8b", 0, 0.25, 0.125], ["P", "16e", 0.0376, 0, 0.25], ["S", "32g", 0.0662, 0.0038, 0.839], ["S", "32g", 0.0884, 0.1134, 0.0031]], "relaxed_in": "r²SCAN", "before_relaxation": {"source": "a measured one from the Crystallography Open Database", "space_group": "I4_1/acd", "origin_choice": 2, "cell": {"a": 10.696, "c": 19.053}, "sites": [["Tb", "8a", 0, 0.25, 0.375], ["Tb", "8b", 0, 0.25, 0.125], ["P", "16e", 0.0375, 0, 0.25], ["S", "32g", 0.0683, 0.0043, 0.8385], ["S", "32g", 0.0886, 0.1118, 0.0033]]}}, "values": {"formation_energy_eV_per_atom": -1.233, "energy_above_hull_meV_per_atom": 0, "band_gap_eV": 2.58, "gap_is_direct": false, "least_direct_gap_eV": 2.6, "density_g_per_cm3": 3.83, "volume_Å3_per_atom": 23.01, "magnetic_order_without_4f_moments": "none", "dimensions_of_bonding": 3, "is_polar": false, "nearest_neighbours_Å": {"P–S": 2.03, "Tb–S": 2.83}, "neighbours": {"Tb1": "8 S (4 at 2.83 and 4 at 3.01 Å)", "Tb2": "8 S (4 at 2.90 and 4 at 2.91 Å)", "P": "4 S (2 at 2.03 and 2 at 2.04 Å)", "S1": "1 P at 2.03 Å and 2 Tb at 2.83 and 2.90 Å", "S2": "1 P at 2.04 Å and 2 Tb at 2.91 and 3.01 Å"}, "lowest_mixture_of_other_formulas": [{"formula": "P4S10", "space_group": "P-1", "share_of_atoms": 0.583, "formation_energy_eV_per_atom": -0.221, "structure_is_from": "the Materials Project"}, {"formula": "Tb2S3", "space_group": "Pnma", "share_of_atoms": 0.417, "formation_energy_eV_per_atom": -2.41, "structure_is_from": "the Materials Project"}], "energy_above_that_mixture_meV_per_atom": -99}, "measured": ["Measured at an unlisted temperature: a = 10.696 Å and c = 19.053 Å (Zeitschrift für Naturforschung B 60, 705, 2005; COD 7222671). The relaxed volume is 1.4% larger. In the measured cell, the relaxed fractional coordinates put every atom within 0.03 Å of its measured place.", "Measured: volume 22.71 Å³/atom (diffraction)."], "notes_on_the_results": {"notes": ["Through its 8 S, each Tb shares edges with 2 Tb and 4 P, and corners with 4 Tb. Through its 4 S, P shares edges with 4 Tb.", "The formation energy is relative to hcp Tb (taken without spin, though weak 5d moments would lower that metal by about 20 meV per atom in r²SCAN with 4f frozen), black P (measured enthalpies usually start from red P or else from white P, which lies higher) and orthorhombic S₈.", "Another structure of this formula, one built by analogy with a form of LuPS₄, in space group P2_1/c, lies 6 meV per atom above the crystal.", "The relaxed crystal is itself among the listed phases, one from the Materials Project, and the Materials Project or the COD lists a sample in its space group.", "No moments survive from a start with parallel spins.", "The band gap is indirect, from the zone-boundary point k = (0, 0, 1) to a point near k = (0.27, 0.07, 1). At their nearest, the two edges' k-points lie 0.16 Å⁻¹ apart. The least direct gap lies at a point near k = (0.2, 0, 1). Here k is in the reciprocal axes of the conventional cell."]}, "run_times": {"relaxation_and_ground_state": ["The learned potential PET-OMat, first guess at the structure, which DFT may not use (48 atoms): 10 s on 4 vCPUs (AMD EPYC).", "Our DFT code, r²SCAN single point, 2 runs (48 atoms): 14 s (36 k-points) and 25 s (16 k-points, spin-polarised) on 16 vCPUs (AMD EPYC).", "Our DFT code, r²SCAN relaxation (48 atoms, 16 k-points, 5 steps): 16 s on 16 vCPUs (AMD EPYC).", "Our DFT code, r²SCAN single point with band energies, 2 runs (48 atoms, 16 k-points): 15 s (bands at 19 k-points) and 33 s (bands at 32 k-points) on 16 vCPUs (AMD EPYC).", "Together these used 28 vCPU-minutes."]}}